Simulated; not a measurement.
{"series": "Exchange of hydroxide, oxide or water for L, with a charge of 0, to give B(III) with 2 × L, at a net charge of −1", "what_changes": "the ligand L", "about": "These values are gathered from the members' own records, and the series may have further members that aren't given here. A pair of members is compared in the methods that have both. The methods disagree on it if two put it in opposite orders, each by more than any stated margin, and it's otherwise too close to tell if one is within that margin. Signs are counted likewise. A percentage is null where the mean size is within the margin. Agreement between methods doesn't show that they're right.", "quantities": [{"quantity": "log₁₀ K of exchange, with 12 outer waters", "methods_and_checks": ["Single points in def2-TZVPD and SMD water, with any CCSD(T) in a local approximation (DLPNO) and near its basis limit, on B3LYP-D4's structures and vibrations of the lowest forms that a learned potential proposed, at 25 °C. Any CCSD(T) has ωB97M-V's outer waters. All methods share their arrangements, which scatter by about 6 kJ/mol a solute, so small differences between members may be chance. We found too few measured constants of this sort to check it. As a rough guide, this is the check of our binding constants. Against 553 binding constants that were measured, or follow from measured constants, ωB97M-V's values with 12 outer waters were 2.5 powers of ten off on average (50% of their mean size), with a mean error of +1.8."], "members": [{"member": "fluoride, as HF", "note": "[BF(OH)₃]⁻ + HF ⇌ [BF₂(OH)₂]⁻ + H₂O.", "ωB97M-V": 4.7, "PBE0-D3(BJ)": 4.6, "r²SCAN-D4": 3.4, "CCSD(T)": 4.7}, {"member": "peroxide, as H₂O₂", "note": "[B(HO₂)(OH)₃]⁻ + H₂O₂ ⇌ [B(HO₂)₂(OH)₂]⁻ + H₂O.", "ωB97M-V": 3.4, "PBE0-D3(BJ)": 3.1, "r²SCAN-D4": 3.4, "CCSD(T)": 3.8}], "agreement": {"margin": 0.5, "all methods": {"on_each_member's_sign": {"agree": 2, "disagree": 0}, "on_each_pair's_order": {"agree": 0, "disagree": 0, "too_close_to_tell": 1}}, "PBE0-D3(BJ) against ωB97M-V": {"on_each_member's_sign": {"agree": 2, "disagree": 0}, "on_each_pair's_order": {"agree": 1, "disagree": 0}, "mean_difference": -0.2, "mean_absolute_difference_as_percent_of_the_mean_size": 4.9, "mean_absolute_difference_in_changes_between_members_as_percent_of_their_mean_size": 15.4}, "r²SCAN-D4 against ωB97M-V": {"on_each_member's_sign": {"agree": 2, "disagree": 0}, "on_each_pair's_order": {"agree": 0, "disagree": 0, "too_close_to_tell": 1}, "mean_difference": -0.65, "mean_absolute_difference_as_percent_of_the_mean_size": 16.0, "mean_absolute_difference_in_changes_between_members_as_percent_of_their_mean_size": 100.0}, "CCSD(T) against ωB97M-V": {"on_each_member's_sign": {"agree": 2, "disagree": 0}, "on_each_pair's_order": {"agree": 1, "disagree": 0}, "mean_difference": 0.2, "mean_absolute_difference_as_percent_of_the_mean_size": 4.9, "mean_absolute_difference_in_changes_between_members_as_percent_of_their_mean_size": 30.8}}}, {"quantity": "log₁₀ K of exchange, with no outer waters", "methods_and_checks": ["Single points in def2-TZVPD and SMD water, with any CCSD(T) in a local approximation (DLPNO) and near its basis limit, on B3LYP-D4's structures and vibrations of the lowest forms that a learned potential proposed, at 25 °C. Each species' form was chosen by ωB97M-V, allowing for outer waters, and so needn't be its lowest without them, or in another method. We found too few measured constants of this sort to check it. As a rough guide, this is the check of our binding constants. Against 553 binding constants that were measured, or follow from measured constants, ωB97M-V's values with no outer waters were 9.3 powers of ten off on average (185% of their mean size), with a mean error of +9.3."], "members": [{"member": "fluoride, as HF", "note": "[BF(OH)₃]⁻ + HF ⇌ [BF₂(OH)₂]⁻ + H₂O.", "ωB97M-V": 9.1, "PBE0-D3(BJ)": 9.0, "r²SCAN-D4": 9.5, "LC-ωPBE-D3(BJ)": 9.1, "CCSD(T)": 9.1}, {"member": "peroxide, as H₂O₂", "note": "[B(HO₂)(OH)₃]⁻ + H₂O₂ ⇌ [B(HO₂)₂(OH)₂]⁻ + H₂O.", "ωB97M-V": 0.9, "PBE0-D3(BJ)": 0.8, "r²SCAN-D4": 1.6, "LC-ωPBE-D3(BJ)": 0.5, "CCSD(T)": 1.2}], "agreement": {"margin": 0.5, "all methods": {"on_each_member's_sign": {"agree": 1, "disagree": 0, "too_close_to_tell": 1}, "on_each_pair's_order": {"agree": 1, "disagree": 0}}, "PBE0-D3(BJ) against ωB97M-V": {"on_each_member's_sign": {"agree": 2, "disagree": 0}, "on_each_pair's_order": {"agree": 1, "disagree": 0}, "mean_difference": -0.1, "mean_absolute_difference_as_percent_of_the_mean_size": 2.0, "mean_absolute_difference_in_changes_between_members_as_percent_of_their_mean_size": 0.0}, "r²SCAN-D4 against ωB97M-V": {"on_each_member's_sign": {"agree": 2, "disagree": 0}, "on_each_pair's_order": {"agree": 1, "disagree": 0}, "mean_difference": 0.55, "mean_absolute_difference_as_percent_of_the_mean_size": 11.0, "mean_absolute_difference_in_changes_between_members_as_percent_of_their_mean_size": 3.7}, "LC-ωPBE-D3(BJ) against ωB97M-V": {"on_each_member's_sign": {"agree": 1, "disagree": 0, "too_close_to_tell": 1}, "on_each_pair's_order": {"agree": 1, "disagree": 0}, "mean_difference": -0.2, "mean_absolute_difference_as_percent_of_the_mean_size": 4.0, "mean_absolute_difference_in_changes_between_members_as_percent_of_their_mean_size": 4.9}, "CCSD(T) against ωB97M-V": {"on_each_member's_sign": {"agree": 2, "disagree": 0}, "on_each_pair's_order": {"agree": 1, "disagree": 0}, "mean_difference": 0.15, "mean_absolute_difference_as_percent_of_the_mean_size": 3.0, "mean_absolute_difference_in_changes_between_members_as_percent_of_their_mean_size": 3.7}}}, {"quantity": "the product's shortest bond from the centre to that ligand, in Å", "methods_and_checks": ["B3LYP-D4 in C-PCM water, with no outer waters. Each species' form was chosen by ωB97M-V, allowing for outer waters, and so needn't be its lowest without them, or in another method."], "members": [{"member": "fluoride, as HF", "note": "In [BF₂(OH)₂]⁻.", "B3LYP-D4": 1.442}, {"member": "peroxide, as H₂O₂", "note": "In [B(HO₂)₂(OH)₂]⁻.", "B3LYP-D4": 1.494}]}]}